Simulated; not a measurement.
{"formula": "BaB2O4", "space_group": "R-3c", "property": "orbital make-up of the electronic states", "method": {"name": "r²SCAN, with Löwdin's projections of the states", "program": "our DFT code", "known_error": "In our tests on 61 crystals, our DFT code and VASP agreed within 0.05 eV on a centre and 1 point on a share nine times in ten, but another choice of orbitals often changes a share by 10 to 60% of itself, and typically moves a centre by 0.1 eV, or by 0.3 for an early metal's d and 0.7 for a metal's p."}, "notes": ["Our DFT code projects the states on free atoms' orbitals, made orthogonal by Löwdin's method, and our own script averages over energy, so counts and shares are approximate.", "A shell's centre is the mean energy of the middle 80% of its filled states, over all its element's atoms, and its marks are the means around their 10% and 90% points. Its count includes its share of the bonds, so a formally empty shell has one too.", "What a shell has below the lowest energy that is counted, as in the 2s bands of N, O and F, is left out, so its count can be short.", "Energies are from the valence-band top, and states are counted down to −12 eV, or −17 for Ba 5p. A shell may have gaps between its marks, so its centre is a mean and needn't be a level. Weight in a distant band can pull a mark far out, and the centre too.", "The shares of the highest filled and the lowest empty state are means over any states that are degenerate with them. Those within 0.3 eV can differ, since a flatter band nearby can outweigh that state.", "The empty d shell of Ba is projected on for the shares, and not for the counts.", "The d shell of Ba is wide enough to take in part of the neighbours' states, so its weight in the filled states can be too high.", "These states are calculated without spin–orbit coupling, which would split Ba 5p.", "The remaining notes are on the crystal's structure and ground state.", "A real form can lie above another if it is made at high pressure or temperature. DFT can also misrank two forms, as r²SCAN puts rutile above anatase, and hcp Co above bcc.", "The gap in r²SCAN is typically 20 to 30% too narrow, by our tests."], "caution": "Some of these results are doubtful; see the notes after them.", "values": {"filled_shells": {"Ba 5p": {"electrons_per_atom": 5.9, "centre_eV": -9.95, "lower_mark_eV": -10.2, "upper_mark_eV": -8.8}, "B 2p": {"electrons_per_atom": 1.1, "centre_eV": -4.68, "lower_mark_eV": -7.4, "upper_mark_eV": -1.9}, "O 2p": {"electrons_per_atom": 5.0, "centre_eV": -2.64, "lower_mark_eV": -7.0, "upper_mark_eV": -0.6}}, "shares_within_0.3_eV_of_the_valence_band_top_percent": {"O 2p": 92, "Ba 5d": 3, "the rest": 4}, "shares_within_0.3_eV_of_the_conduction_band_bottom_percent": {"Ba 5d": 18, "O 2p": 2, "B 2p": 2, "the rest": 78}, "shares_of_the_highest_filled_state_percent": {"O 2p": 94, "Ba 5d": 2, "the rest": 4}, "shares_of_the_lowest_empty_state_percent": {"Ba 5d": 16, "B 2p": 2, "O 2p": 1, "the rest": 81}}, "structure": {"cell": {"a": 7.247, "c": 39.425}, "sites": [["Ba", "6a", 0, 0, 0.25], ["Ba", "12c", 0, 0, 0.1506], ["B", "36f", 0.0347, 0.2115, 0.4621], ["O", "36f", 0.0098, 0.2704, 0.7974], ["O", "36f", 0.0333, 0.2051, 0.5388]], "relaxed_in": "r²SCAN", "starting_structure": "a measured one from the Crystallography Open Database"}, "ground_state": {"method": "r²SCAN", "program": "our DFT code", "energy_above_hull_meV_per_atom": 8, "magnetic_order": "none"}, "notes_on_the_results": {"notes": ["The highest energy at which Ba 5p holds most of the states is −9.59 eV, and the next band begins 1.85 eV above that.", "The rest of the states lies in shells that aren't named, such as most elements' outer s, or in no orbital, as between the atoms. At the conduction-band bottom it is so large that the named shells are a poor description. Most metals' empty p shells aren't projected on, so their neighbours' counts and shares take in part of that weight.", "The remaining notes are on the crystal's structure and ground state.", "The crystal lies 8 meV per atom above another structure of this formula, one from our own calculations in space group P2_1/c."]}, "run_times": {"this_property": ["Our DFT code, r²SCAN single point with density of states, 2 runs (42 atoms, 4×4×4 k-mesh, 9×9×9 k-mesh for the density of states): 65 to 70 s each on 16 vCPUs (AMD EPYC).", "Of these, the runs added for the analysis of the shells (methods run: r²SCAN) used 17 vCPU-minutes.", "Of these, the runs added for the analysis of the band edges (methods run: r²SCAN) used 19 vCPU-minutes.", "A calculation may also rest on runs that weren't added for it."]}}